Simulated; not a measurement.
{"formula": "HgSnCl4", "space_group": "C2/c", "property": "relaxed structure and formation energy", "method": {"name": "r²SCAN+rVV10", "program": "dft", "known_error": "On layered crystals in our tests, it missed measured formation enthalpies by 0.08 eV per atom and volumes by 1.9% on average. Its competing phases and elements may have used any of our builds. Put on one zero, their energies agreed within 0.13 meV per atom in nine of ten, but about one magnetic run in fifty ended in another state."}, "notes": ["The values with spin–orbit coupling rest on a further run, with no atom moved. All the others leave it out.", "The hull is built from a list of measured and predicted phases of these elements, in the same method. Most of those were relaxed by a learned potential and then loosely by DFT, which in a few left the potential's cell as it was.", "A label such as Cl1 counts that element's sites, in the structure's order.", "Our list of phases has no other structure of this formula, so none was compared.", "The gap of a halide in r²SCAN+rVV10 is typically 25 to 35% too narrow, by our tests."], "structure": {"cell": {"a": 9.922, "b": 14.599, "c": 6.812, "beta": 136.77}, "sites": [["Hg", "4e", 0, 0.1892, 0.25], ["Sn", "4e", 0, 0.5825, 0.25], ["Cl", "8f", 0.1879, 0.205, 0.1638], ["Cl", "8f", 0.2231, 0.4569, 0.3248]], "relaxed_in": "r²SCAN+rVV10", "before_relaxation": {"source": "a calculated one from the Alexandria database", "space_group": "C2/c", "cell": {"a": 9.882, "b": 16.07, "c": 6.999, "beta": 134.53}, "sites": [["Hg", "4e", 0, 0.1864, 0.25], ["Sn", "4e", 0, 0.5687, 0.25], ["Cl", "8f", 0.2067, 0.1982, 0.1951], ["Cl", "8f", 0.2164, 0.4565, 0.3035]]}}, "values": {"formation_energy_eV_per_atom": -1.015, "energy_above_hull_meV_per_atom": 29, "cohesive_energy_eV_per_atom": 2.59, "band_gap_eV": 2.68, "gap_is_direct": false, "least_direct_gap_eV": 2.82, "density_g_per_cm3": 4.53, "volume_Å3_per_atom": 28.16, "magnetic_order": "none", "formation_energy_with_spin_orbit_eV_per_atom": -1.007, "band_gap_with_spin_orbit_eV": 2.68, "least_direct_gap_with_spin_orbit_eV": 2.81, "dimensions_of_bonding": 2, "is_polar": false, "nearest_neighbours_Å": {"Hg–Cl": 2.34, "Sn–Cl": 2.62}, "neighbours": {"Hg": "6 Cl (2 at 2.34, 2 at 2.98 and 2 at 3.15 Å, the nearest two 169° apart)", "Sn": "6 Cl (2 at 2.62, 2 at 2.82 and 2 at 3.24 Å) [2 more Cl at 3.66 Å]", "Cl1": "2 Hg at 2.34 and 3.15 Å and 1 Sn at 3.24 Å", "Cl2": "2 Sn at 2.62 and 2.82 Å and 1 Hg at 2.98 Å"}, "shortest_distances_of_other_pairs_Å": {"Hg–Hg": 3.84}, "lowest_mixture_of_other_formulas": [{"formula": "SnCl4", "space_group": "P2_1/c", "share_of_atoms": 0.417, "formation_energy_eV_per_atom": -1.183, "structure_is_from": "the Materials Project"}, {"formula": "HgCl", "space_group": "I4/mmm", "share_of_atoms": 0.333, "formation_energy_eV_per_atom": -0.738, "structure_is_from": "the Materials Project"}, {"formula": "SnCl2", "space_group": "Pnma", "share_of_atoms": 0.25, "formation_energy_eV_per_atom": -1.218, "structure_is_from": "the Materials Project"}], "energy_above_that_mixture_meV_per_atom": 29}, "notes_on_the_results": {"notes": ["DFT reaches this structure both by itself and after a learned potential has taken the relaxation's first steps. No distortion of lower symmetry was looked for, except any that an order of spins or orbitals brings, so the crystal may be unstable against one.", "Through its 6 Cl, Hg shares edges with 2 Hg, and corners with 8 Sn. Through its 6 Cl, Sn shares edges with 2 Sn, and corners with 8 Hg.", "The strongest bonds, judged by their lengths, form layers, and the shortest contact between those is Hg–Cl at 3.15 Å.", "The formation energy is relative to solid Hg, grey Sn and Cl₂ molecules.", "No moments survive from a start with parallel spins.", "The band gap is indirect, from a point near k = (0.39, 0.08, −0.06) to a point near k = (0.62, 1, −0.36). The least direct gap lies at the zone-boundary point k = (0, 1, 0). Here k is in the reciprocal axes of the conventional cell."]}, "run_times": {"relaxation_and_ground_state": ["The learned potential PET-MAD, first guess at the structure, which DFT may not use (12 atoms): 12 s on 4 vCPUs (AMD EPYC).", "r²SCAN+rVV10 single point, 3 runs (12 atoms): from 11 s (3×3×3 k-mesh) to 28 s (36 k-points, spin-polarised) on 4 vCPUs (Intel Xeon), summing to 64 s.", "r²SCAN+rVV10 relaxation, 3 runs (12 atoms): from 10 s (3×3×3 k-mesh, 6 steps) to 20 s (36 k-points, 10 steps) on 16 vCPUs (Intel Xeon), summing to 40 s.", "r²SCAN+rVV10 relaxation (12 atoms, 16 k-points, 7 steps): 28 s on 4 vCPUs (Intel Xeon).", "r²SCAN+rVV10 single point with band energies, 3 runs (12 atoms, 32 k-points): from 6 s (bands at 66 k-points) to 9 s (bands at 30 k-points) on 16 vCPUs, summing to 23 s.", "r²SCAN+rVV10+SOC single point with band energies (12 atoms, 3×3×3 k-mesh, bands at 12 k-points): 13 s on 16 vCPUs (Intel Xeon).", "Together these used 27 vCPU-minutes."]}}